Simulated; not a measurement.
{"formula": "Li2BiSbSe4", "space_group": "P2/m", "property": "effective masses", "method": {"name": "r²SCAN without spin–orbit coupling or phonons, as the bare bands' conductivity masses, averaged over each edge's carriers at 300 K", "program": "The DFT code and BoltzTraP2 26.3.1", "known_error": "Without spin–orbit coupling, masses in compounds of Tl, Pb, Bi, Po or At can be far off, and in our tests on two lead chalcogenides were about four times the measured ones or more."}, "notes": ["A carrier's mass is the harmonic mean over directions.", "The distance to the next band is the least at one k-point, among the states within 0.1 eV of the edge.", "Spin–orbit coupling on its heavy atoms can change the masses markedly.", "Coordinates of k are in the reciprocal axes of the conventional cell.", "The remaining notes are on the crystal's structure and ground state.", "The ground state's two gaps alone don't show whether spin–orbit coupling has inverted the bands.", "Without spin–orbit coupling, the gap in r²SCAN of a compound of Pb, Bi or Po can be far wider than the real one, as it is in PbTe and Bi₂Te₃.", "With spin–orbit coupling a gap in r²SCAN is usually too narrow, unless the bands are inverted, so it needn't be nearer the real one than the gap without."], "values": {"electron_mass_mₑ": 0.23, "electron_masses_by_direction_mₑ": {"along b": 0.16, "along c": 0.17, "normal to the bc plane": 0.89}, "electron_density_of_states_mass_mₑ": 0.27, "effective_density_of_conduction_states_at_300_K_per_cm3": 3.5e+18, "conduction_bottom_at": "zone-boundary point k = (0.5, 0, 0)", "distance_to_the_next_conduction_band_eV": 0.77, "hole_mass_mₑ": 0.85, "hole_masses_by_direction_mₑ": {"normal to the bc plane": 0.55, "along c": 1.1, "along b": 1.2}, "hole_density_of_states_mass_mₑ": 1.7, "effective_density_of_valence_states_at_300_K_per_cm3": 5.8e+19, "valence_top_at": "near k = (0.5, 0.07, −0.04)", "distance_to_the_next_valence_band_eV": 0.51}, "structure": {"cell": {"a": 7.001, "b": 4.081, "c": 7.071, "beta": 109.67}, "sites": [["Li", "1a", 0, 0, 0], ["Li", "1f", 0, 0.5, 0.5], ["Bi", "1e", 0.5, 0.5, 0], ["Sb", "1g", 0.5, 0, 0.5], ["Se", "2m", 0.2383, 0, 0.7409], ["Se", "2n", 0.2413, 0.5, 0.2521]], "relaxed_in": "r²SCAN", "starting_structure": "a calculated one from the Alexandria database"}, "ground_state": {"method": "r²SCAN", "program": "dft", "energy_above_hull_meV_per_atom": 11, "magnetic_order": "none"}, "run_times": {"this_property": ["r²SCAN single point with band energies, 3 runs (8 atoms, 54 k-points): from 7 s (bands at 14 k-points) to 16 s (bands at 78 k-points) on 4 vCPUs (Intel Xeon), summing to 32 s.", "r²SCAN single point with band energies, 4 runs (8 atoms, 54 k-points): from 6 s (bands at 254 k-points) to 15 s (bands at 320 k-points) on 16 vCPUs, summing to 42 s.", "BoltzTraP2, band interpolation and Boltzmann transport (8 atoms, 3 bands, 595 irreducible k-points): 30 s on 4 vCPUs (AMD EPYC).", "Together these used 15 vCPU-minutes."]}}